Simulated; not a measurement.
{"formula": "TaB2", "space_group": "P6/mmm", "property": "relaxed structure and ground state", "method": {"name": "LDA", "program": "dft", "in_general": "The crystal is relaxed with density functional theory in a plane-wave PAW code, using LDA, the local density approximation, with spin. DFT starts from a learned potential's guess (PET-MAD or PET-OMat) where that lies near the starting structure, and from the starting structure too where the guess goes far. A few collinear magnetic orders are tried wherever a moment survives, and the relaxation keeps the starting symmetry unless such an order lowers it. All this is at 0 K, for perfectly ordered crystals, without zero-point energy, spin–orbit coupling, a Hubbard U or long-range dispersion forces.", "caveats": ["Its PAW files were made for PBE, and in tests two programs' LDA formation energies typically differed by 0.01 eV per atom, and by 0.02 in oxides."]}, "structure": {"cell": {"a": 3.065, "c": 3.264}, "sites": [["Ta", "1a", 0, 0, 0], ["B", "2d", "1/3", "2/3", 0.5]], "relaxed_in": "LDA", "starting_structure": "a measured one from the Crystallography Open Database", "before_relaxation": {"space_group": "P6/mmm", "cell": {"a": 3.098, "c": 3.24}, "sites": [["Ta", "1a", 0, 0, 0], ["B", "2d", "1/3", "2/3", 0.5]]}}, "values": {"volume_Å3_per_atom": 8.85, "density_g_per_cm3": 12.67, "formation_energy_eV_per_atom": -0.719, "band_gap_eV": 0.0, "magnetic_order": "none"}, "measured": ["Measured at an unlisted temperature: a = 3.098 Å and c = 3.240 Å (Rieger et al., Monatshefte für Chemie - Chemical Monthly, 1965; COD 1510838). The relaxed volume is 1.4% smaller."], "notes_on_the_results": {"notes": ["Relaxed TaB₂: space group P6/mmm, 3 atoms in the primitive cell, 8.85 Å³ per atom, 12.67 g/cm³", "Neighbours: Ta has 12 B at 2.41 Å and 8 Ta (6 at 3.06 and 2 at 3.26 Å). B has 3 B at 1.77 Å and 6 Ta at 2.41 Å.", "Formation energy: −0.719 eV per atom, from bcc Ta (space group Im-3m) and α-rhombohedral B (space group R-3m).", "Magnetism: no moments. No lower state came from starting with parallel spins.", "Band gap (LDA): none, so it is a metal. The density of states at the Fermi level, averaged over about 0.1 eV, is 0.31 per eV per atom."]}, "run_times": {"this_calculation": ["LDA single point, 4 runs (3 atoms): from 1 s (448 k-points, spin-polarised) to 2 s (1,584 k-points, spin-polarised, light settings) on 4 vCPUs (Intel Xeon), summing to 5 s.", "LDA relaxation, 2 runs (3 atoms): 3 s (12×12×12 k-mesh, 4 steps) and 11 s (9,680 k-points, 5 steps) on 4 vCPUs (Intel Xeon).", "LDA single point with band energies (3 atoms, 2,028 k-points, bands at 540 k-points): 2 s on 4 vCPUs (Intel Xeon).", "Together these used 84 vCPU-seconds."]}}